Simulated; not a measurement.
{"formula": "Ag3SbSe2S2", "space_group": "C2", "property": "Seebeck coefficient against doping and temperature", "of": {"carriers": "holes"}, "method": {"name": "Boltzmann equation at a constant relaxation time, on HSE06's bands with spin–orbit coupling, as our own script fitted them to its levels and r²SCAN's", "program": "The DFT code and BoltzTraP2 26.3.1", "known_error": "In our tests on 16 doped crystals with gaps under 1 eV in r²SCAN, it missed 66 measured coefficients by 20 μV/K in the median, and nine in ten by under 70."}, "notes": ["BoltzTraP2 interpolated the bands from 324 k-points that symmetry leaves distinct, and misses further points near the edges by about 2 meV.", "Each mass is that of one parabolic band with as many holes and the same conductivity or Seebeck coefficient.", "The values without an axis are for grains of all orientations side by side. In so low a symmetry the axes are the conductivity's principal ones, which are found anew at each doping and temperature.", "While one sign of carrier conducts, the coefficient depends on how the relaxation time changes with energy, and not on its length. The second set of values has scattering in proportion to the density of states, which in doped crystals missed measurements by more, nearly always falling short, and sometimes had the wrong sign.", "Doping only moves the Fermi level in the static crystal's bands, which is crude at 10²¹ per cm³. Phonon drag and polarons are left out, and whether the crystal can be so doped or so heated isn't calculated.", "The remaining notes are on the crystal's structure and ground state.", "r²SCAN+rVV10 puts Cu's and Ag's filled d levels too high, so such a compound's gap is typically 0.6 to 1.1 eV too narrow, and can close."], "caution": "Some of these results are doubtful; see the notes after them.", "structure": {"cell": {"a": 12.639, "b": 5.698, "c": 6.149, "beta": 118.61}, "sites": [["Ag", "2a", 0, 0, 0], ["Ag", "4c", 0.2191, 0.3434, 0.2694], ["Sb", "2b", 0, 0.4438, 0.5], ["Se", "4c", 0.1435, 0.169, 0.8354], ["S", "4c", 0.1099, 0.6717, 0.3511]], "relaxed_in": "r²SCAN+rVV10", "starting_structure": "a calculated one from the Open Quantum Materials Database"}, "values": {"net_doping_per_cm3": [1e+18, 1e+19, 1e+20, 1e+21], "seebeck_coefficient_microvolt_per_K": {"300 K": [436, 246, 109, 72], "600 K": [589, 394, 225, 119], "900 K": [675, 494, 306, 153]}, "seebeck_coefficient_with_scattering_by_density_of_states_microvolt_per_K": {"300 K": [358, 169, 29, -8], "600 K": [470, 274, 98, 0], "900 K": [435, 356, 169, 29]}, "seebeck_coefficient_by_axis_microvolt_per_K": {"best conducting": {"300 K": [428, 237, 92, 62], "600 K": [562, 366, 196, 104], "900 K": [650, 465, 279, 138]}, "second": {"300 K": [454, 266, 137, 79], "600 K": [627, 432, 258, 126], "900 K": [702, 518, 327, 158]}, "third": {"300 K": [448, 263, 139, 84], "600 K": [634, 440, 269, 141], "900 K": [701, 537, 347, 180]}}, "conductivity_over_relaxation_time_1e18_per_ohm_m_s": {"300 K": [0.058, 0.56, 4.4, 27], "600 K": [0.04, 0.39, 3.5, 24], "900 K": [0.028, 0.28, 2.6, 20]}, "conductivity_over_relaxation_time_by_axis_1e18_per_ohm_m_s": {"best conducting": {"300 K": [0.12, 1.1, 8.1, 34], "600 K": [0.071, 0.69, 5.7, 30], "900 K": [0.043, 0.42, 3.9, 26]}, "second": {"300 K": [0.04, 0.4, 3.7, 34], "600 K": [0.035, 0.35, 3.4, 29], "900 K": [0.029, 0.29, 2.8, 24]}, "third": {"300 K": [0.015, 0.15, 1.4, 13], "600 K": [0.013, 0.13, 1.3, 12], "900 K": [0.012, 0.12, 1.1, 10]}}, "undoped_seebeck_coefficient_microvolt_per_K": {"600 K": -437, "900 K": -339}, "undoped_seebeck_coefficient_with_scattering_by_density_of_states_microvolt_per_K": {"600 K": -856, "900 K": -592}, "undoped_seebeck_coefficient_by_axis_microvolt_per_K": {"best conducting": {"600 K": -272, "900 K": -270}, "second": {"600 K": -446, "900 K": -297}, "third": {"600 K": -743, "900 K": -504}}, "undoped_conductivity_over_relaxation_time_1e18_per_ohm_m_s": {"600 K": 9.9e-05, "900 K": 0.0065}, "undoped_conductivity_over_relaxation_time_by_axis_1e18_per_ohm_m_s": {"best conducting": {"600 K": 0.00014, "900 K": 0.0084}, "second": {"600 K": 9e-05, "900 K": 0.0062}, "third": {"600 K": 7.1e-05, "900 K": 0.005}}, "undoped_carriers_of_each_sign_per_cm3": {"600 K": 640000000000000.0, "900 K": 5.2e+16}, "fermi_level_below_the_valence_band_top_eV": {"300 K": [-0.06, 0.0, 0.1, 0.25], "600 K": [-0.21, -0.09, 0.05, 0.22], "900 K": [-0.4, -0.22, -0.03, 0.18]}, "conductivity_mass_in_electron_masses": {"300 K": [0.49, 0.5, 0.64, 1.0], "600 K": [0.71, 0.72, 0.81, 1.2], "900 K": [1.0, 1.0, 1.1, 1.4]}, "seebeck_mass_in_electron_masses": {"300 K": [0.64, 0.66, 0.86, 2.5], "600 K": [1.0, 1.1, 1.3, 2.2], "900 K": [1.5, 1.6, 1.7, 2.1]}, "highest_power_factor_over_relaxation_time_1e10_W_per_m_K2_s": {"300 K": 14, "600 K": 33, "900 K": 46}, "doping_at_that_power_factor_per_cm3": {"300 K": 1e+21, "600 K": 1e+21, "900 K": 1e+21}, "seebeck_coefficient_at_that_power_factor_microvolt_per_K": {"300 K": 72, "600 K": 119, "900 K": 153}, "with_a_coefficient_of_at_least_100_microvolt_per_K": {"highest_power_factor_over_relaxation_time_1e10_W_per_m_K2_s": {"300 K": 5.6}, "doping_at_that_power_factor_per_cm3": {"300 K": 1e+20}, "seebeck_coefficient_at_that_power_factor_microvolt_per_K": {"300 K": 100}}, "gap_of_these_bands_eV": 1.07}, "ground_state": {"method": "r²SCAN+rVV10", "program": "dft", "energy_above_hull_meV_per_atom": 42, "magnetic_order": "none"}, "notes_on_the_results": {"notes": ["The bands are r²SCAN's, corrected by a fit to HSE06's own levels at 40 k-points. Near the edges the fit misses a point that is left out of it by about 5 meV, on average.", "The bands have a gap of 1.07 eV, against a gap of 0.56 eV in r²SCAN with spin–orbit coupling.", "Within 0.3 eV of their top, the valence bands have maxima at Γ (one valley), at a point near k = (0, 0.39, 0.5) (2 valleys, with one spin, 0.19 eV lower), at a point near k = (0.17, 0, −0.11) (2 valleys, with one spin, 0.20 eV lower) and at a point near k = (0, 0.39, 0.5) (2 valleys, with one spin, 0.24 eV lower). Here k is in the reciprocal axes of the conventional cell. Valleys with a barrier of under 15 meV between them count as one. Where the coupling parts the spins, a valley that is named for a point may lie beside it.", "The undoped crystal's own electrons and holes change the coefficient by 10 μV/K or more up to 10¹⁸ per cm³ at 900 K, and the second set's often at heavier doping and lower temperature too. Those values hang on the gap, and on giving electrons and holes the same relaxation time.", "The undoped values hang on the gap, and the coefficient above all on the assumption that electrons and holes have the same relaxation time. At 600 and 900 K they hold only for a perfect crystal, since a real one's defects can outnumber so few carriers. At 600 K the coefficient can be tens of μV/K off, since the sums count no state over 18 kT from the Fermi level. At 300 K the gap is too wide for the sums to give them.", "The highest power factor is sought among the dopings of 10¹⁷ to 10²¹ per cm³ that give the coefficient the carriers' own sign, and leave the Fermi level within 0.5 eV of the gap. At 300, 600 and 900 K it is still rising at one of those limits. At 300 K its coefficient is under 100 μV/K in size, so the carriers' own conduction of heat would leave a poor thermoelectric.", "The remaining notes are on the crystal's structure and ground state.", "The crystal's relaxation moved far from the starting structure."]}, "run_times": {"this_property": ["r²SCAN single point, 2 runs (8 atoms): 22 s (200 k-points) and 46 s (48 k-points) on 4 vCPUs.", "r²SCAN single point with band energies (8 atoms, 120 k-points, bands at 172 k-points): 19 s on 16 vCPUs (AMD EPYC).", "r²SCAN single point with band energies (8 atoms, 120 k-points, bands at 5 k-points): 25 s on 4 vCPUs (AMD EPYC).", "r²SCAN+SOC single point with band energies, 7 runs (8 atoms, 96 k-points): from 18 s (bands at 13 k-points) to 55 s (bands at 131 k-points) on 16 vCPUs (AMD EPYC), summing to 3.6 min.", "Gaussian-process model of a hybrid's correction to the bands, 3 runs: 1 to 2 s each on 4 vCPUs (AMD EPYC), summing to 5 s.", "HSE06+SOC single point with band energies, 2 runs (8 atoms, 3×3×3 k-mesh, light settings): 2.8 min (bands at 12 k-points) and 4.1 min (bands at 18 k-points) on 16 vCPUs (AMD EPYC).", "BoltzTraP2, band interpolation and Boltzmann transport (8 atoms, 10 bands, 324 irreducible k-points): 15 s on 4 vCPUs (AMD EPYC).", "BoltzTraP2, band interpolation and search for valleys (8 atoms, 10 bands, 324 irreducible k-points): 13 s on 4 vCPUs (AMD EPYC).", "Together these used 3.0 vCPU-hours."]}}